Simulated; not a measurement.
{"formula": "KSeCN", "space_group": "P2_1/c", "property": "electronic permittivity and Born charges", "method": {"name": "HSE06 perturbation theory, with the ions held, on the structure from r²SCAN+rVV10", "program": "dft", "known_error": "In our tests of HSE06 on 19 crystals without moments, the electronic permittivity was typically 2% from the measured one, and at worst 35% too low."}, "notes": ["The indices and the reflectance, at normal incidence, hold well below the gap and above the vibrations, and the polarisability is by Clausius and Mossotti's relation. A single permittivity is a mean over directions, and the single index and the reflectance follow from the mean electronic permittivity. The principal indices are listed lowest first, and the birefringence is their spread.", "Tensors have x along a and y in the plane of a and b, and a Born tensor is that of the atom at its site's listed position, with a row for each direction of the field.", "The structure's stability wasn't tested in HSE06.", "The remaining notes are on the crystal's structure and ground state.", "The gap in r²SCAN+rVV10 is typically 20 to 30% too narrow, by our tests."], "values": {"electronic_permittivity": 2.77, "refractive_index": 1.66, "principal_refractive_indices": [1.555, 1.696, 1.738], "birefringence": 0.183, "reflectance_below_the_gap": 0.062, "electronic_polarisability_Å3_per_formula_unit": 8.24, "electronic_permittivity_tensor": [[2.64, 0, -0.23], [0, 3.02, 0], [-0.23, 0, 2.65]], "born_charges_e": [{"site": "K", "mean": 1.24, "tensor": [[1.2, -0.09, -0.03], [0, 1.23, -0.03], [0, 0.12, 1.28]]}, {"site": "C", "mean": 0.58, "tensor": [[0.32, -0.74, -0.53], [-0.77, 1.06, 0.78], [-0.52, 0.75, 0.38]]}, {"site": "N", "mean": -1.18, "tensor": [[-0.91, -0.53, 0.4], [-0.54, -1.55, 0.44], [0.36, 0.49, -1.06]]}, {"site": "Se", "mean": -0.64, "tensor": [[-0.61, 0.18, 0.16], [0.22, -0.73, -0.06], [0.15, -0.08, -0.59]]}]}, "structure": {"cell": {"a": 4.46, "b": 7.535, "c": 11.351, "beta": 102.85}, "sites": [["K", "4e", 0.1232, 0.2003, 0.4039], ["C", "4e", 0.3447, 0.7153, 0.3807], ["N", "4e", 0.2536, 0.6673, 0.9312], ["Se", "4e", 0.4863, 0.5393, 0.3024]], "relaxed_in": "r²SCAN+rVV10", "starting_structure": "a calculated one from the Materials Project"}, "ground_state": {"method": "r²SCAN+rVV10", "program": "dft", "energy_above_hull_meV_per_atom": 153, "magnetic_order": "none"}, "run_times": {"this_property": ["HSE06 single point (16 atoms, 8 k-points): 26 s on 16 vCPUs (Intel Xeon).", "HSE06 DFPT permittivity and Born charges with their ground state (16 atoms, 8 k-points, further k-points of its own for the field's response): 38 s on 16 vCPUs (AMD EPYC).", "Together these used 17 vCPU-minutes."]}}